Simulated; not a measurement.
{"about": "The threshold displacement energy is the least kinetic energy that one atom of a crystal has to be given for a defect to be left behind. It decides which ions and electrons damage the crystal in plasma etching, ion implantation and electron microscopy, and it depends strongly on the direction of the kick.", "case": "Ga, bonded to 4 As, in InGaAs2 (CuAu-ordered zinc blende structure), kicked in one direction (about 3° off [−1 −1 −1], 68° from pointing at a bonded neighbour)", "series": ["Displacing Ga, bonded to 4 As, in InGaAs2 (CuAu-ordered zinc blende structure), as the kick's direction (indexed in pseudo-cubic axes) changes", "Displacing an atom X, bonded to 4 Z, in crystals AXZ2 of the CuAu-ordered zinc blende structure, with the kick's direction fixed (about 3° off [−1 −1 −1], 68° from pointing at a bonded neighbour), as the crystal changes"], "method": "Born–Oppenheimer molecular dynamics in r²SCAN, in VASP (plane waves to 300 eV, the PAW files In_d_GW, Ga, As, one mean-value k-point, no spin, and Gaussian smearing of 0.1 eV), in a cell of 144 atoms at the lattice constants of r²SCAN. One atom of the relaxed crystal is given the kick, and our own velocity Verlet integrator moves the atoms on VASP's forces. Friction on the half of the atoms that lie farthest from the kick stands in for the rest of the crystal. A trajectory ends once every atom is back on a site of its own element, though not necessarily its first one, or once the damage has stopped changing. What is left is then relaxed, and counts as damage if an atom is still out of place and the cell lies over 0.5 eV above the perfect one. The kick is raised in strides of 20%, or more while no atom gets far, and the first stride that leaves damage is halved. Where an atom first went over 1.8 bonds and came back, at under two thirds of the threshold, the kicks 9.5% on either side are tried too. This ordered crystal stands in for the alloy in chips, which is random.", "limits": "The nuclei are classical and start at rest, with no thermal or zero-point motion, which would blur the threshold. The electrons stay in their lowest state without spin, so excited states and doping play no part. The cell as a whole is neutral, though a vacancy and an interstitial in it can take opposite charges. Damage counts as lasting if it's still there at the end, however small the barrier to its healing, so much of it may not survive at room temperature. A stronger kick doesn't always leave more damage, and a narrow window of damage can be missed between the kicks that were tried, or below them.", "tests_of_the_method": "The cell's size, the friction and the rules for ending a trajectory were tested without DFT, on 180 thresholds in eight classical models of Si, diamond, SiC, GaN, CdTe, quartz and MgO, against longer runs in cells of about 4,000 atoms with no friction, and with the damage relaxed in both. Of the thresholds for any damage, 60% were the same and 86% within 20%, but 8% differed by over a factor of 1.5, and those for a vacancy and an interstitial did about as well. In the same models a search in steps of 9.5% found a lower window of damage in a tenth of the cases, a median 30% lower. The PAW files' errors at short range are from two free atoms' energy in r²SCAN, in VASP at 400 eV, less that with all electrons, in PySCF. Of 24 relaxed vacancy–interstitial pairs that were drawn at random (in Al2O3, AlN, GaAs, Ge, MgO, Si3N4, SiC, SiGe, SiO2), and run for 0.5 ps at about 250 K, 24 lasted. ", "lab_check": "In tetrahedral semiconductors this method passed its check against measurements. It sets r²SCAN's least threshold for a vacancy and an interstitial, over 10 to 16 directions, against one study's least threshold for each atom, as measured by irradiation with electrons: Si in Si, 10.4 against 12.9 eV (−19%, Loferski and Rappaport, Phys. Rev. 111, 432 (1958)); Ge in Ge, 9.52 against 14.5 eV (−34%, Loferski and Rappaport, Phys. Rev. 111, 432 (1958)); C in diamond, 31.1 against 35 eV (−11%, Phys. Rev. B 14, 3690 (1976)); C in SiC (3C), 18 against 21 eV (−14%, Limoge, C. R. Physique 9, 370 (2008)); As in GaAs, 10.4 against 10 eV (+4%, Barry et al., IEEE Trans. Nucl. Sci. 37, 1726 (1990)); P in InP, 10.4 against 8 eV (+30%, Massarani and Bourgoin, Phys. Rev. B 34, 2470 (1986)); Ga in GaN, 23.7 against 19 eV (+25%, IEEE Trans. Nucl. Sci. (2002)). The median error is 19%, against a pass mark of 25%. Of the 13 pairs whose measured values differ by a factor of 1.5 or more, 11 are in the right order, against a mark of 80%, and the error in their log ratios is 32% of those ratios' size, against a mark of 50%. Our rule for an empty site was changed after InP's first results had been seen. That is 7 of the 14 atoms that were planned, and the rest were left out for their cost and their little use in chips. Indium in InP wasn't among them, as its two measurements disagree (3 to 4 eV, and 6.7), but our 10.4 eV is at least 55% over both, and with 6.7 the pairs' order would just miss its mark. Our damage may be among any element and has to last only a picosecond or less, whereas a measurement is put down to one element, and sees only defects that last far longer.", "crystal_in_r²SCAN": {"name": "InGaAs2 (CuAu-ordered zinc blende structure)", "axes_in_which_directions_are_indexed_Å": {"a": [4.153, 4.153, 0.0], "b": [-4.153, 4.153, 0.0], "c": [0.0, 0.0, 5.921]}, "volume_per_atom_Å³": 25.53, "masses_Da": {"In": 114.82, "Ga": 69.72, "As": 74.92}, "shortest_distance_between_the_supercell's_images_Å": 17.2, "the_struck_atom's_bonds_Å": {"As": [2.48, 2.48, 2.48, 2.48]}, "the_struck_atom's_Bader_charge": 0.68, "mean_Bader_charges": {"In": 0.78, "Ga": 0.68, "As": -0.73}}, "direction": {"name": "about 3° off [−1 −1 −1], 68° from pointing at a bonded neighbour", "unit_vector": [-0.05, -0.803, -0.593], "atoms_near_its_line": [{"element": "As", "ahead_Å": 0.71, "aside_Å": 2.38}, {"element": "As", "ahead_Å": 0.86, "aside_Å": 2.33}, {"element": "As", "ahead_Å": 0.91, "aside_Å": 2.31}, {"element": "Ga", "ahead_Å": 3.34, "aside_Å": 2.47}, {"element": "In", "ahead_Å": 3.53, "aside_Å": 2.22}, {"element": "As", "ahead_Å": 4.25, "aside_Å": 2.32}, {"element": "As", "ahead_Å": 4.37, "aside_Å": 2.44}]}, "threshold_displacement_energy_in_r²SCAN": {"for_any_lasting_damage": {"eV": 7.24, "between_eV": [6.91, 7.57]}, "for_a_vacancy_and_an_interstitial": {"eV": 7.24, "between_eV": [6.91, 7.57]}, "about": "Each is the middle of the two kicks that it lies between. The second needs an empty site: one that is left over when as many sites as possible are each given an atom of their own, within 0.8 of their shortest bond, or 0.65 for an atom of another element that has a nearer site. The second is usually sought up to three times the first, or 153 eV. The first also counts switched bonds and swapped atoms, if they cost over 0.5 eV. Either counts damage among any of the crystal's elements, and not only the struck one."}, "kicks_tried_in_r²SCAN": [{"kick_eV": 6.91, "outcome": "no damage: the crystal healed", "farthest_move_of_the_struck_atom_Å": 3.31, "most_kinetic_energy_of_another_atom_eV": 1.9, "fs": 506, "steps": 90, "drift_in_energy_as_percent_of_the_kick": 0.1}, {"kick_eV": 7.57, "outcome": "damage (empty sites: 1 Ga; atoms between sites or sharing one: 1 Ga)", "farthest_move_of_the_struck_atom_Å": 4.16, "most_kinetic_energy_of_another_atom_eV": 0.2, "stored_energy_eV": 4.65, "fs": 533, "steps": 87, "drift_in_energy_as_percent_of_the_kick": -1.0}, {"kick_eV": 8.29, "outcome": "damage (empty sites: 1 Ga; atoms between sites or sharing one: 1 Ga)", "farthest_move_of_the_struck_atom_Å": 5.1, "most_kinetic_energy_of_another_atom_eV": 0.3, "stored_energy_eV": 4.65, "fs": 757, "steps": 119, "drift_in_energy_as_percent_of_the_kick": 0.0}], "course_of_the_weakest_damaging_kick_in_r²SCAN": {"kick_eV": 7.57, "columns": ["fs", "the struck atom's distance from its site, Å", "its kinetic energy, eV", "the cell's potential energy, eV"], "rows": [[5.19, 0.24, 7.39, 0.18], [7.67, 0.35, 7.22, 0.35], [12.74, 0.57, 6.81, 0.75], [17.97, 0.8, 6.39, 1.15], [26.13, 1.13, 5.75, 1.73], [40.87, 1.69, 4.51, 2.85], [58.0, 2.24, 3.02, 4.2], [91.42, 2.99, 1.09, 5.51], [135.01, 3.53, 0.31, 5.53], [195.01, 3.93, 0.13, 6.24], [292.51, 4.14, 0.04, 6.15], [435.01, 3.75, 0.0, 6.14]], "highest_potential_energy": {"eV": 6.55, "as_percent_of_the_kick": 87, "fs": 225.0, "the_struck_atom's_distance_from_its_site_Å": 4.07}, "most_kinetic_energy_of_another_atom": {"element": "In", "eV": 0.23, "fs": 97.9}, "closest_approaches_Å": {"As–As": 3.45, "As–Ga": 2.31, "As–In": 2.45, "Ga–Ga": 2.65, "Ga–In": 2.58, "In–In": 3.49}, "error_of_the_PAW_files_for_two_free_atoms_that_close_as_percent_of_the_kick": "No two atoms came within the range that was tested."}, "what_it_leaves_in_r²SCAN": {"kick_eV": 7.57, "the_struck_atom_ends": "between sites, 5.0 Å from its start", "empty_sites": [{"element": "Ga", "from_the_struck_atom's_site_Å": 0.0}], "atoms_out_of_place": 1, "those_atoms": [{"atom": "the struck Ga (number 1)", "moved_Å": 4.96, "nearest_site": "As", "from_that_site_Å": 2.57, "from_the_nearest_empty_site_or_its_periodic_image_Å": 4.96, "neighbours_Å": [["As", 2.54], ["As", 2.55], ["As", 2.55], ["As", 2.63], ["In", 3.14], ["In", 3.14]]}], "atoms_that_took_a_like_atom's_site": 0, "stored_energy_eV": 4.65, "stored_as_percent_of_the_kick": 61}, "energies_by_method": {"about": "Single points in VASP, without spin, on the r²SCAN structures from the kick of 7.57 eV, each less the perfect cell's energy in the same method. They show how far the methods agree on the energies behind the threshold, and aren't thresholds themselves.", "potential_energy_of_its_highest_frame": {"r²SCAN": {"eV": 6.56}, "PBEsol": {"eV": 5.61, "percent_over_r²SCAN": -14.4}, "RPBE": {"eV": 5.47, "percent_over_r²SCAN": -16.5}, "HSE06": {"eV": 6.78, "percent_over_r²SCAN": 3.4}, "with_other_settings": {"r²SCAN on four k-points": {"eV": 6.55, "percent_over_r²SCAN": 0.0}, "r²SCAN at 500 eV, with the PAW files In_d_GW, Ga_d_GW, As_GW": {"eV": 6.56, "percent_over_r²SCAN": 0.1}}, "the_methods_agree_on_its_sign": true}, "energy_stored_in_the_relaxed_damage": {"r²SCAN": {"eV": 4.65}, "PBEsol": {"eV": 3.92, "percent_over_r²SCAN": -15.7}, "RPBE": {"eV": 3.88, "percent_over_r²SCAN": -16.6}, "HSE06": {"eV": 4.89, "percent_over_r²SCAN": 5.1}, "with_other_settings": {"r²SCAN on four k-points": {"eV": 4.67, "percent_over_r²SCAN": 0.3}, "r²SCAN at 500 eV, with the PAW files In_d_GW, Ga_d_GW, As_GW": {"eV": 4.68, "percent_over_r²SCAN": 0.6}}, "the_methods_agree_on_its_sign": true}, "spin": "In r²SCAN, a start from parallel moments on the atoms around the damage finds no lower state with spin."}, "projectiles_from_r²SCAN's_threshold_for_any_damage": {"about": "The least energy with which each could hand a free atom of this element 7.24 eV, in one head-on collision. These aren't a real ion's thresholds: it loses energy on its way in and pushes on several atoms at once, but in a compound can hand on more by way of another element's atom.", "ions_eV": {"H": 129.0, "He": 35.3, "B": 15.6, "F": 10.8, "Ar": 7.82, "As": 7.25, "Xe": 7.99}, "electron_keV": 193.0}, "structures": {"about": "Lengths are in Å, positions are Cartesian, and atoms are counted from 0.", "primitive_cell": {"symbols": ["In", "Ga", "As", "As"], "cell": [[4.1531, 0.0, 0.0], [0.0, 4.1531, 0.0], [0.0, 0.0, 5.9211]], "positions": [[0.0, 0.0, 0.0], [2.0765, 2.0765, 2.9606], [0.0, 2.0765, 1.5979], [2.0765, 0.0, 4.3232]]}, "struck_atom_of_the_primitive_cell": 1, "supercell_in_primitive_vectors": [[3, 0, 2], [0, 3, 2], [-3, 0, 2]], "struck_atom_of_the_supercell": {"number": 1, "starts_at": [-6.23, 2.077, 14.803]}, "supercell_after_the_kick_of_7.57_eV": {"symbols": ["In", "Ga", "As", "As", "In", "Ga", "As", "As", "In", "Ga", "As", "As", "In", "Ga", "As", "As", "In", "Ga", "As", "As", "In", "Ga", "As", "As", "In", "Ga", "As", "As", "In", "Ga", "As", "As", "In", "Ga", "As", "As", "In", "Ga", "As", "As", "In", "Ga", "As", "As", "In", "Ga", "As", "As", "In", "Ga", "As", "As", "In", "Ga", "As", "As", "In", "Ga", "As", "As", "In", "Ga", "As", "As", "In", "Ga", "As", "As", "In", "Ga", "As", "As", "In", "Ga", "As", "As", "In", "Ga", "As", "As", "In", "Ga", "As", "As", "In", "Ga", "As", "As", "In", "Ga", "As", "As", "In", "Ga", "As", "As", "In", "Ga", "As", "As", "In", "Ga", "As", "As", "In", "Ga", "As", "As", "In", "Ga", "As", "As", "In", "Ga", "As", "As", "In", "Ga", "As", "As", "In", "Ga", "As", "As", "In", "Ga", "As", "As", "In", "Ga", "As", "As", "In", "Ga", "As", "As", "In", "Ga", "As", "As", "In", "Ga", "As", "As"], "cell": [[12.4592, 0.0, 11.8422], [0.0, 12.4592, 11.8422], [-12.4592, 0.0, 11.8422]], "positions": [[-8.46, 0.24, 11.92], [-6.23, -1.97, 11.93], [-8.1, 2.1, 13.66], [-6.23, 0.18, 15.98], [-8.34, 4.05, 11.95], [-6.23, 6.17, 14.89], [-8.29, 6.21, 13.45], [-6.23, 4.0, 15.99], [-8.19, 4.17, 17.68], [-6.23, 6.15, 20.68], [-8.3, 6.23, 19.37], [-6.23, 4.13, 22.09], [-8.29, 8.3, 17.75], [-6.23, 10.43, 20.64], [-8.33, 10.39, 19.34], [-6.23, 8.41, 22.16], [-4.16, 0.01, 5.91], [-2.04, 2.1, 8.89], [-4.15, 2.07, 7.55], [-2.04, 0.0, 10.23], [-4.0, 0.24, 11.92], [-2.14, 2.1, 14.71], [-4.36, 2.1, 13.66], [-2.11, 0.05, 16.16], [-4.28, -0.02, 17.69], [-2.11, 2.07, 20.68], [-4.16, 2.08, 19.3], [-2.09, 0.01, 22.07], [-4.12, 4.05, 11.95], [-2.1, 6.21, 14.81], [-4.17, 6.22, 13.45], [-2.1, 4.15, 16.17], [-4.28, 4.17, 17.68], [-2.07, 6.21, 20.71], [-4.15, 6.23, 19.36], [-2.08, 4.14, 22.07], [-4.16, 8.27, 11.86], [-2.1, 10.39, 14.82], [-4.16, 10.38, 13.43], [-2.08, 8.3, 16.16], [-4.16, 8.3, 17.75], [-2.06, 10.39, 20.71], [-4.13, 10.39, 19.35], [-2.03, 8.31, 22.06], [-4.03, 8.24, 23.72], [-1.94, 10.42, 26.73], [-4.19, 10.4, 25.29], [-2.1, 8.31, 28.01], [-0.04, 0.03, 0.0], [2.14, 2.1, 2.86], [-0.01, 2.09, 1.61], [2.11, 0.05, 4.32], [0.02, 0.0, 5.91], [2.11, 2.07, 8.84], [0.01, 2.08, 7.51], [2.09, 0.01, 10.23], [0.03, 0.03, 11.84], [2.08, 2.08, 14.8], [0.01, 2.09, 13.45], [2.07, 0.01, 16.17], [-0.02, 0.0, 17.75], [2.04, 2.1, 20.73], [-0.02, 2.08, 19.35], [2.03, 0.0, 22.07], [0.03, 4.15, 5.9], [2.07, 6.21, 8.87], [-0.01, 6.22, 7.51], [2.07, 4.14, 10.23], [0.0, 4.14, 11.84], [2.06, 6.21, 14.81], [-0.01, 6.22, 13.45], [2.07, 4.15, 16.18], [-0.03, 4.15, 17.75], [2.07, 6.22, 20.74], [0.01, 6.23, 19.35], [2.09, 4.16, 22.11], [-0.01, 4.14, 23.68], [2.1, 6.21, 26.65], [0.01, 6.22, 25.29], [2.1, 4.15, 28.01], [-0.03, 8.29, 11.86], [1.94, 10.43, 14.89], [-0.03, 10.39, 13.42], [2.1, 8.31, 16.16], [0.0, 8.31, 17.76], [2.09, 10.38, 20.73], [0.01, 10.39, 19.35], [2.09, 8.31, 22.09], [0.03, 8.29, 23.7], [2.11, 10.39, 26.66], [0.03, 10.39, 25.27], [2.08, 8.3, 28.01], [0.0, 8.31, 29.6], [2.06, 10.39, 32.55], [-0.01, 10.39, 31.19], [2.03, 8.3, 33.9], [4.28, -0.02, 5.85], [6.23, 2.06, 8.82], [4.16, 2.08, 7.46], [6.23, 0.01, 10.23], [4.16, -0.01, 11.83], [6.23, 2.08, 14.8], [4.16, 2.07, 13.44], [6.23, 0.01, 16.16], [4.15, 0.01, 17.76], [6.23, 2.24, 20.72], [4.15, 2.07, 19.39], [6.23, 0.0, 22.15], [4.14, 4.13, 11.83], [6.23, 6.2, 14.83], [4.15, 6.18, 13.46], [6.23, 4.13, 16.19], [4.15, 4.16, 17.78], [6.23, 6.23, 20.76], [4.15, 6.22, 19.39], [6.23, 4.19, 22.19], [4.03, 8.23, 11.88], [6.23, 10.41, 15.06], [4.19, 10.39, 13.45], [6.23, 8.24, 16.21], [4.15, 8.31, 17.8], [6.23, 10.38, 20.72], [4.15, 10.41, 19.36], [6.23, 8.31, 22.1], [4.16, 8.27, 23.7], [6.23, 10.39, 26.65], [4.16, 10.38, 25.27], [6.23, 8.32, 28.0], [8.3, -0.01, 11.83], [10.38, 2.08, 14.8], [8.3, 2.07, 13.44], [10.39, 0.01, 16.17], [8.32, 4.13, 11.83], [10.4, 6.22, 14.81], [8.31, 6.18, 13.46], [10.38, 4.15, 16.18], [8.31, 4.16, 17.78], [10.39, 6.22, 20.74], [8.31, 6.22, 19.39], [10.37, 4.16, 22.11], [8.31, 8.31, 17.81], [10.37, 10.38, 20.73], [8.3, 10.41, 19.36], [10.37, 8.31, 22.09]]}}, "run_times": ["r²SCAN relaxation of the crystal's own cell in VASP (4 atoms): 435 s on 16 vCPUs (Intel Xeon).", "r²SCAN relaxation in VASP (144 atoms): 983 s on 32 vCPUs (AMD EPYC).", "a leg of a r²SCAN trajectory in VASP, 9 runs (144 atoms): 400 to 3,722 s each on 32 vCPUs (AMD EPYC, Intel Xeon).", "r²SCAN relaxation after a trajectory, in VASP, 2 runs (144 atoms): 1,705 to 1,882 s each on 32 vCPUs (AMD EPYC, Intel Xeon).", "single points in VASP (r²SCAN, PBEsol, RPBE), 3 runs (144 atoms): 330 to 611 s each on 32 vCPUs (AMD EPYC).", "single point in VASP (r²SCAN), 7 runs (144 atoms): 763 to 1,579 s each on 32 vCPUs (AMD EPYC, Intel Xeon).", "single points in VASP (r²SCAN, HSE06), 3 runs (144 atoms): 7,029 to 9,909 s each on 32 vCPUs (AMD EPYC).", "r²SCAN single point in VASP, with Bader's charges by critic2 (144 atoms): 457 s on 32 vCPUs (Intel Xeon)."]}